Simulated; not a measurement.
{"formula": "Y3MnGaS7", "space_group": "P6_3", "property": "infrared spectrum", "method": {"name": "r²SCAN, from the harmonic vibrations at Γ and the Born charges, with those charges from Berry phases, and with the electronic permittivity in HSE06", "program": "dft", "known_error": "In our tests of r²SCAN on 200 measured infrared and Raman lines of 41 crystals, half of the frequencies were within 1.6% and nine in ten within 7%, soft ones worst, but no intensity was compared with a measurement; none of those tests was on a magnet."}, "notes": ["In our tests HSE06's electronic permittivity was 5% below the measured one in MnO, and 7 to 25% below PBEsol+U's in four oxides.", "By symmetry, the optical modes are 12E2, seen in Raman spectra alone; 11A + 11E1, seen in both Raman and infrared spectra; and 12B, seen in neither.", "Only a few kinds of bond are examined in naming a mode's motion, so it may also stretch others.", "The lines are at their harmonic, transverse frequencies. Stability away from Γ wasn't calculated. Intensities are areas, averaged over directions and for a mole of the formula as it's written. A relative one has the largest as 100, and is null where symmetry forbids the line. Brackets give the direction of the field that is absorbed. Only the main shares of the kinetic energy are given.", "The remaining notes are on the crystal's structure and ground state.", "r²SCAN can choose the wrong magnetic order, or give one to a crystal that really has none."], "caution": "Some of these results are doubtful; see the notes after them.", "values": {"infrared_active_lines": 22, "strongest_line_cm-1": 196, "its_intensity_km_per_mol": 1166, "total_intensity_km_per_mol": 6094, "highest_polar_longitudinal_frequency_cm-1": 404, "lines": [{"frequency_cm-1": 63, "symmetry": "A (∥ c)", "relative_intensity": 0, "raman_active": true, "kinetic_energy": "Y 79%, S 19%"}, {"frequency_cm-1": 86, "symmetry": "B", "relative_intensity": null, "raman_active": false, "kinetic_energy": "Y 84%"}, {"frequency_cm-1": 90, "symmetry": "E2", "relative_intensity": null, "raman_active": true, "kinetic_energy": "Y 66%, S 23%"}, {"frequency_cm-1": 96, "symmetry": "A (∥ c)", "relative_intensity": 0, "raman_active": true, "kinetic_energy": "Mn 61%, S 23%"}, {"frequency_cm-1": 97, "symmetry": "E1 (⊥ c)", "relative_intensity": 4, "raman_active": true, "kinetic_energy": "Y 70%"}, {"frequency_cm-1": 99, "symmetry": "E2", "relative_intensity": null, "raman_active": true, "kinetic_energy": "Y 47%, Ga 27%, S 17%"}, {"frequency_cm-1": 100, "symmetry": "B", "relative_intensity": null, "raman_active": false, "kinetic_energy": "Y 52%, Ga 26%, S 20%"}, {"frequency_cm-1": 103, "symmetry": "E1 (⊥ c)", "relative_intensity": 0, "raman_active": true, "kinetic_energy": "Y 70%"}, {"frequency_cm-1": 113, "symmetry": "E2", "relative_intensity": null, "raman_active": true, "kinetic_energy": "Y 78%"}, {"frequency_cm-1": 117, "symmetry": "E1 (⊥ c)", "relative_intensity": 4, "raman_active": true, "kinetic_energy": "Ga 41%, S 27%, Y 20%"}, {"frequency_cm-1": 119, "symmetry": "E2", "relative_intensity": null, "raman_active": true, "kinetic_energy": "Mn 43%, Ga 24%, S 22%"}, {"frequency_cm-1": 142, "symmetry": "E2", "relative_intensity": null, "raman_active": true, "kinetic_energy": "Y 48%, Mn 25%, S 21%"}, {"frequency_cm-1": 154, "symmetry": "A (∥ c)", "relative_intensity": 3, "raman_active": true, "kinetic_energy": "S 47%, Y 19%, Mn 17%"}, {"frequency_cm-1": 154, "symmetry": "E1 (⊥ c)", "relative_intensity": 18, "raman_active": true, "kinetic_energy": "Y 42%, S 41%"}, {"frequency_cm-1": 157, "symmetry": "B", "relative_intensity": null, "raman_active": false, "kinetic_energy": "Y 46%, Mn 35%, S 15%"}, {"frequency_cm-1": 170, "symmetry": "A (∥ c)", "relative_intensity": 58, "raman_active": true, "kinetic_energy": "S 40%, Y 38%, Ga 17%"}, {"frequency_cm-1": 172, "symmetry": "B", "relative_intensity": null, "raman_active": false, "kinetic_energy": "S 41%, Y 28%, Mn 27%"}, {"frequency_cm-1": 178, "symmetry": "B", "relative_intensity": null, "raman_active": false, "kinetic_energy": "S 60%, Y 29%"}, {"frequency_cm-1": 191, "symmetry": "A (∥ c)", "relative_intensity": 18, "raman_active": true, "kinetic_energy": "S 71%, Y 20%"}, {"frequency_cm-1": 196, "symmetry": "E1 (⊥ c)", "relative_intensity": 100, "raman_active": true, "kinetic_energy": "S 77%, Y 22%"}, {"frequency_cm-1": 202, "symmetry": "E2", "relative_intensity": null, "raman_active": true, "kinetic_energy": "S 84%"}, {"frequency_cm-1": 203, "symmetry": "B", "relative_intensity": null, "raman_active": false, "kinetic_energy": "Y 46%, S 22%, Ga 18%"}, {"frequency_cm-1": 204, "symmetry": "A (∥ c)", "relative_intensity": 40, "raman_active": true, "kinetic_energy": "S 57%, Y 38%"}, {"frequency_cm-1": 208, "symmetry": "E1 (⊥ c)", "relative_intensity": 99, "raman_active": true, "kinetic_energy": "S 73%"}, {"frequency_cm-1": 212, "symmetry": "E2", "relative_intensity": null, "raman_active": true, "kinetic_energy": "S 82%"}, {"frequency_cm-1": 225, "symmetry": "A (∥ c)", "relative_intensity": 2, "raman_active": true, "kinetic_energy": "S 62%, Y 38%"}, {"frequency_cm-1": 232, "symmetry": "E1 (⊥ c)", "relative_intensity": 42, "raman_active": true, "kinetic_energy": "S 82%"}, {"frequency_cm-1": 232, "symmetry": "E2", "relative_intensity": null, "raman_active": true, "kinetic_energy": "S 92%"}, {"frequency_cm-1": 233, "symmetry": "B", "relative_intensity": null, "raman_active": false, "kinetic_energy": "S 93%"}, {"frequency_cm-1": 242, "symmetry": "E1 (⊥ c)", "relative_intensity": 5, "raman_active": true, "kinetic_energy": "S 95%"}, {"frequency_cm-1": 243, "symmetry": "A (∥ c)", "relative_intensity": 32, "raman_active": true, "kinetic_energy": "S 77%, Ga 17%"}, {"frequency_cm-1": 245, "symmetry": "E2", "relative_intensity": null, "raman_active": true, "kinetic_energy": "S 87%"}, {"frequency_cm-1": 258, "symmetry": "E1 (⊥ c)", "relative_intensity": 41, "raman_active": true, "kinetic_energy": "S 85%"}, {"frequency_cm-1": 259, "symmetry": "B", "relative_intensity": null, "raman_active": false, "kinetic_energy": "S 85%"}, {"frequency_cm-1": 262, "symmetry": "E2", "relative_intensity": null, "raman_active": true, "kinetic_energy": "S 91%"}, {"frequency_cm-1": 276, "symmetry": "B", "relative_intensity": null, "raman_active": false, "kinetic_energy": "S 83%"}, {"frequency_cm-1": 277, "symmetry": "E2", "relative_intensity": null, "raman_active": true, "kinetic_energy": "S 96%"}, {"frequency_cm-1": 291, "symmetry": "A (∥ c)", "relative_intensity": 10, "raman_active": true, "kinetic_energy": "S 92%"}, {"frequency_cm-1": 294, "symmetry": "B", "relative_intensity": null, "raman_active": false, "kinetic_energy": "S 95%"}, {"frequency_cm-1": 296, "symmetry": "E1 (⊥ c)", "relative_intensity": 3, "raman_active": true, "kinetic_energy": "S 84%"}, {"frequency_cm-1": 351, "symmetry": "E1 (⊥ c)", "relative_intensity": 23, "raman_active": true, "kinetic_energy": "S 78%, Ga 21%", "motion": "stretches Ga–S"}, {"frequency_cm-1": 352, "symmetry": "A (∥ c)", "relative_intensity": 3, "raman_active": true, "kinetic_energy": "S 98%", "motion": "stretches Ga–S"}, {"frequency_cm-1": 357, "symmetry": "B", "relative_intensity": null, "raman_active": false, "kinetic_energy": "S 97%", "motion": "stretches Ga–S"}, {"frequency_cm-1": 361, "symmetry": "E2", "relative_intensity": null, "raman_active": true, "kinetic_energy": "S 74%, Ga 24%", "motion": "stretches Ga–S"}, {"frequency_cm-1": 387, "symmetry": "B", "relative_intensity": null, "raman_active": false, "kinetic_energy": "S 77%, Ga 23%", "motion": "stretches Ga–S"}, {"frequency_cm-1": 387, "symmetry": "A (∥ c)", "relative_intensity": 17, "raman_active": true, "kinetic_energy": "S 78%, Ga 21%", "motion": "stretches Ga–S"}]}, "structure": {"cell": {"a": 9.693, "c": 6.147}, "sites": [["Y", "6c", 0.1516, 0.3794, 0], ["Mn", "2a", 0, 0, 0.3211], ["Ga", "2b", "1/3", "2/3", 0.4251], ["S", "2b", "1/3", "2/3", 0.7907], ["S", "6c", 0.0912, 0.5724, 0.2658], ["S", "6c", 0.1044, 0.2425, 0.587]], "relaxed_in": "r²SCAN", "starting_structure": "a guess, made by putting other elements into another crystal's structure, and relaxing or resizing it with learned potentials"}, "ground_state": {"method": "r²SCAN", "program": "dft", "energy_above_hull_meV_per_atom": 12, "magnetic_order": "antiferromagnetic"}, "notes_on_the_results": {"notes": ["The second strongest line, at 208 cm⁻¹, is 99% as strong as the strongest, so a small error could make them change places.", "The Born charges, as means over directions and each element's atoms, are 4.02 for Y, 2.28 for Mn, 2.65 for Ga and −2.43 for S. A line's dipole needn't follow from the mean Born charges, since their principal values run from 3.34 to 4.91 for Y, from 1.93 to 2.97 for Mn and from −3.01 to −1.91 for S.", "The remaining notes are on the crystal's structure and ground state.", "Without a U, the gap in r²SCAN of a compound with moments on an open d shell can be several times too narrow."]}, "run_times": {"this_property": ["r²SCAN finite-difference Γ-point phonons with their ground state (24 atoms, 45 k-points, spin-polarised): 19 min on 16 vCPUs (Intel Xeon).", "r²SCAN single point with Berry-phase polarisation, 25 runs (24 atoms, 45 k-points, spin-polarised): 24 to 60 s each on 16 vCPUs (Intel Xeon), summing to 17 min.", "HSE06 single point (24 atoms, 12 k-points, spin-polarised): 2.0 min on 16 vCPUs (Intel Xeon).", "HSE06 DFPT permittivity and Born charges with their ground state (24 atoms, 12 k-points, further k-points of its own for the field's response, spin-polarised): 14 min on 32 vCPUs (Intel Xeon).", "Together these used 17 vCPU-hours."]}}